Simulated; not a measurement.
{"formula": "Ni8SiB2", "space_group": "C2/m", "property": "orbital make-up of the electronic states", "method": {"name": "r²SCAN, with Löwdin's projections of the states", "program": "our DFT code", "known_error": "In our tests on 61 crystals, our DFT code and VASP agreed within 0.05 eV on a centre and 1 point on a share nine times in ten, but another choice of orbitals often changes a share by 10 to 60% of itself, and typically moves a centre by 0.1 eV, or by 0.3 for an early metal's d and 0.7 for a metal's p."}, "notes": ["Our DFT code projects the states on free atoms' orbitals, made orthogonal by Löwdin's method, and our own script averages over energy, so counts and shares are approximate.", "A shell's centre is the mean energy of the middle 80% of its filled states, over all its element's atoms, and its marks are the means around their 10% and 90% points. Its count includes its share of the bonds, so a formally empty shell has one too.", "Energies are from the Fermi level, and states are counted down to −12 eV, or −17 for Si 3p and B 2p. A shell may have gaps between its marks, so its centre is a mean and needn't be a level. Weight in a distant band can pull a mark far out, and the centre too.", "Densities of states are of both spins, and are converged to about 5%, except beside narrow peaks and in dips. Those at the Fermi level are averaged over about 0.1 eV, so beside a steep edge they take in its tail.", "The rest of the states lies in shells that aren't named, such as most elements' outer s, or in no orbital, as between the atoms. Most metals' empty p shells aren't projected on, so their neighbours' counts and shares take in part of that weight."], "values": {"filled_shells": {"Ni 3d": {"electrons_per_atom": 8.8, "centre_eV": -2.12, "lower_mark_eV": -4.3, "upper_mark_eV": -0.6}, "Si 3p": {"electrons_per_atom": 3.1, "centre_eV": -4.78, "lower_mark_eV": -7.0, "upper_mark_eV": -2.1}, "B 2p": {"electrons_per_atom": 2.8, "centre_eV": -4.72, "lower_mark_eV": -6.8, "upper_mark_eV": -1.9}}, "states_at_the_fermi_level_per_eV_per_atom": 0.56, "mean_states_per_eV_per_atom_in_ranges_from_the_fermi_level": {"−1.5 to 0 eV": 1.68, "−0.3 to 0 eV": 0.84, "0 to 0.3 eV": 0.53, "0 to 1.5 eV": 0.37}, "shares_at_the_fermi_level_percent": {"Ni 3d": 78, "B 2p": 7, "Si 3p": 4, "the rest": 11}, "states_at_the_fermi_level_per_eV_per_atom_of_its_element": {"Ni 3d": 0.61, "Si 3p": 0.24, "B 2p": 0.2}}, "structure": {"cell": {"a": 6.241, "b": 9.211, "c": 3.868, "beta": 105.75}, "sites": [["Ni", "4g", 0, 0.2453, 0], ["Ni", "4i", 0.3862, 0, 0.1944], ["Ni", "8j", 0.1998, 0.1292, 0.5867], ["Si", "2a", 0, 0, 0], ["B", "4h", 0, 0.3164, 0.5]], "relaxed_in": "r²SCAN", "starting_structure": "a calculated one from the Alexandria database"}, "ground_state": {"method": "r²SCAN", "program": "our DFT code", "energy_above_hull_meV_per_atom": 57, "magnetic_order": "none"}, "notes_on_the_results": {"notes": ["Within 1.5 eV of the Fermi level the density of states, per eV and atom and averaged over about 0.1 eV, is highest (2.28) at −0.90 eV. Within 1.5 eV of the Fermi level it is lowest (0.27) at the upper end of that range."]}, "run_times": {"this_property": ["Our DFT code, r²SCAN single point with density of states (11 atoms, 490 k-points, 3,042-point k-mesh for the density of states): 42 s on 16 vCPUs (AMD EPYC)."]}}